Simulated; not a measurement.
{"formula": "Fe2VSn", "space_group": "Fm-3m", "property": "plasma frequency and Fermi velocity", "method": {"name": "r²SCAN", "program": "The DFT code and BoltzTraP2 26.3.1", "known_error": "In our tests on 28 metals, its plasma frequencies missed the measured ones by 13% in the median and were mostly too high, most of all in the magnets Fe and FeSn, at 1.7 and 2.6 times the measured."}, "notes": ["BoltzTraP2 interpolated the bands from 180 irreducible k-points. The sums over the Fermi surface are at 300 K, without spin–orbit coupling, averaged over magnetic domains. The plasma frequency is Drude's, unscreened. All electrons are taken to have one mean free path λ, which isn't calculated. Correlations that make electrons heavier are left out.", "These are the figures of the magnetic order that is given, and can change much with that order.", "The remaining notes are on the crystal's structure and ground state.", "r²SCAN puts the magnetic metals Cr, Fe and Co too low in energy beside many of their compounds, so one that has been made can seem unstable, most of all where that element is among its competing phases. r²SCAN puts grey tin, the reference for Sn, about 0.1 eV per atom too far below white tin, the metal (against the real difference in Mehl et al., arXiv:2010.07168). So a metal's formation energy can be about 0.1 eV too high for each Sn atom, as our fit to measured intermetallics also finds, with a wide scatter. That changes its energy above the hull only where elemental Sn is a competing phase.", "r²SCAN can give a metal moments that are too large, or that the real one lacks, and can choose the wrong order."], "caution": "The crystal's structure or ground state is in some doubt; see the notes after the results.", "structure": {"cell": {"a": 6.038}, "sites": [["Fe", "8c", 0.25, 0.25, 0.25], ["V", "4a", 0, 0, 0], ["Sn", "4b", 0.5, 0.5, 0.5]], "relaxed_in": "r²SCAN", "starting_structure": "a measured one from the Crystallography Open Database"}, "values": {"plasma_frequency_eV": 3.47, "rms_fermi_velocity_1e5_m_per_s": 3.74, "resistivity_times_mean_free_path_1e-16_ohm_m2": 17.0}, "ground_state": {"method": "r²SCAN", "program": "dft", "energy_above_hull_meV_per_atom": 142, "magnetic_order": "antiferromagnetic"}, "notes_on_the_results": {"notes": ["The remaining notes are on the crystal's structure and ground state.", "In its magnetic order, a distortion strains the crystal by up to 1.8%, which is averaged out in the structure that is given."]}, "run_times": {"this_property": ["r²SCAN single point with band energies, 3 runs (8 atoms, 768 k-points, spin-polarised): from 11 s (bands at 75 k-points) to 22 s (bands at 320 k-points) on 16 vCPUs (AMD EPYC), summing to 45 s.", "BoltzTraP2, band interpolation and Boltzmann transport, 2 runs (8 atoms, 10 bands): 5 s (75 irreducible k-points) and 5 s (180 irreducible k-points) on 4 vCPUs (AMD EPYC).", "Together these used 13 vCPU-minutes."]}}